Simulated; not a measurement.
{"formula": "MgMoTeO6", "space_group": "P2_12_12", "property": "point defect", "of": {"defect": "Al on Mg's site"}, "method": {"name": "DD-RSH-CAM supercell at one k-point, with the atoms held where r²SCAN+rVV10 left them after a search in PBEsol, and corrected for its size", "program": "VASP 6.6.1, with our DFT code for the band gap and the permittivities, and pydefect 0.10.1 for the correction", "known_error": "Seventeen donors' levels were 0.19 eV from measured ones on average, but the six deeper than 0.1 eV were 0.4 off and the worst 1.7."}, "notes": ["Charges from +1 to −1 were calculated, in a supercell of 72 atoms whose images lie 10.3 Å apart. There, at one mean-value k-point, away from Γ, VASP relaxed ten defect structures with PBEsol, and then, with r²SCAN+rVV10, the best at each charge that the defect held. A relaxation stops, often at its first step in the second functional, once it is predicted to gain under 4 meV more in the first or 8 meV in the second, and that gain is counted. One that runs out of steps may have up to 50 meV left. The size correction (after Kumagai and Oba) uses a static permittivity of 6 to 21 by axis.", "Only the nearest neighbours are listed, so longer bonds may be left out.", "The remaining notes are on the crystal's structure and ground state.", "In a wide-gap oxide of Ti, V, Nb, Ta, Mo or W, the gap in r²SCAN+rVV10 is typically 0 to 15% below the measured edge of absorption, by our tests."], "caution": "Some of these results are doubtful; see the notes after them.", "values": {"host_band_gap_eV": 5.24, "stable_charges": [1, 0], "further_charges_may_be_stable": true, "transition_levels": [{"charges": "+1/0", "above_valence_band_eV": 4.15, "below_conduction_band_eV": 1.09}]}, "structure": {"cell": {"a": 5.02, "b": 5.255, "c": 8.816}, "sites": [["Mg", "2a", 0, 0, 0.0317], ["Mo", "2b", 0, 0.5, 0.6889], ["Te", "2b", 0, 0.5, 0.2465], ["O", "4c", 0.1492, 0.2831, 0.5721], ["O", "4c", 0.2233, 0.671, 0.1065], ["O", "4c", 0.2346, 0.1733, 0.2068]], "relaxed_in": "r²SCAN+rVV10", "starting_structure": "a measured one from the Crystallography Open Database"}, "ground_state": {"method": "r²SCAN+rVV10", "program": "our DFT code", "energy_above_hull_meV_per_atom": 11, "magnetic_order": "none"}, "notes_on_the_results": {"notes": ["VASP then ran DD-RSH-CAM on three of the defect's structures and on the perfect cell, with the atoms held. Those are the states that were stable in r²SCAN or might become so, and the hybrid hasn't tested any other charge. The valence-band top is the perfect cell's highest level, moved by r²SCAN's step from its k-point to the true top, and the gap of 5.2 eV is DD-RSH-CAM's by our DFT code. These values leave out spin–orbit coupling, which narrows the ground state's gap by 0.03 eV. DD-RSH-CAM's share of exact exchange falls from 100% at short range to 24% at long range, which is the inverse of the crystal's electronic permittivity, and is half way between at 0.4 Å. Where a band edge is made of d levels whose shell isn't full, DD-RSH-CAM's gap can be far too wide: by 1 to 3 eV in the monoxides from MnO to NiO (Liu et al., 2020, J. Phys.: Condens. Matter 32, 015502). In our tests it is 0.7 eV too wide in TiO₂, whose shell is empty, and in LiCoO₂, whose cobalt has no moment, it is 6.5 eV where HSE06 gives 4.2.", "As the Fermi level rises through the gap, the defect's charge goes from +1 to 0. (+1/0) lies 4.15 eV above the valence-band top and 1.09 eV below the conduction-band bottom. No negative state was found to be stable in the gap (but no starting structure put a second electron into the first one's distortion).", "Counting from the valence-band top, the study from r²SCAN+rVV10's energies, in HSE06's gap of 4.2 eV, has (+1/0) at 3.18 eV. That puts (+1/0) 1.01 eV below HSE06's conduction-band bottom. That study's energy at a charge of 0 isn't plain r²SCAN's, whose self-interaction tends to spread a carrier. The trapped electron's energy is taken from its orbital, as calculated in the same structure without that carrier.", "At a charge of +1, it has 6 O at 1.91 to 1.99 Å, where Mg had 6 O at 2.05 to 2.16 Å. At a charge of 0, with one unpaired electron and 88% of the atoms' spin on one Mo, it has 6 O at 1.92 to 2.00 Å, where Mg had 6 O at 2.05 to 2.16 Å.", "At a charge of 0, DD-RSH-CAM leaves a force of 0.9 eV/Å, net of any in the perfect cell, on an atom, so that state might gain up to some tenths of an eV by relaxing. With self-interaction taken out, the study in r²SCAN traps an electron 1.01 eV from the conduction-band bottom, at a charge of 0. Methods can differ by half an eV or more on such a carrier, even on one structure.", "At a charge of −1 the extra electrons spread widely from each of the search's usual starting structures that settled in PBEsol, whose conduction band lies too low. So four distorted starting structures were relaxed again at a k-point where that band lies 0.12 eV higher. None gave a settled structure with those electrons localised in the gap. A DX centre isn't ruled out."]}, "run_times": {"this_property": ["Our DFT code, r²SCAN DFPT permittivity and Born charges with their ground state (18 atoms, 48 k-points, further k-points of its own for the field's response): 19 s on 16 vCPUs (AMD EPYC).", "Our DFT code, RPA@r²SCAN dielectric matrix at one q-point with its ground state (18 atoms, 4 k-points, 970 empty bands, 150 eV screening cutoff): 47 s on 16 vCPUs (AMD EPYC).", "Our DFT code, DD-RSH-CAM single point (18 atoms, 24 k-points): 26 s on 16 vCPUs (AMD EPYC).", "Our DFT code, DD-RSH-CAM's screened stand-in single point with band energies (18 atoms, 24 k-points, bands at 6 k-points): 91 s on 16 vCPUs (AMD EPYC).", "Our DFT code, r²SCAN single point, 2 runs (18 atoms): 19 s (48 k-points) and 27 s (150 k-points) on 4 vCPUs (AMD EPYC).", "Our DFT code, r²SCAN single point with band energies (18 atoms, 48 k-points, bands at 72 k-points): 12 s on 16 vCPUs (AMD EPYC).", "Our DFT code, r²SCAN single point with band energies, 3 runs (18 atoms): from 19 s (48 k-points, bands at 27 k-points) to 22 s (72 k-points, bands at 4 k-points) on 4 vCPUs (AMD EPYC), summing to 63 s.", "Our DFT code, HSE06 single point with band energies (18 atoms, 24 k-points, bands at 6 k-points): 81 s on 16 vCPUs (AMD EPYC).", "Our DFT code, r²SCAN DFPT Γ-point phonons, permittivity and Born charges with their ground state (18 atoms, 48 k-points, further k-points of its own for the field's response): 58 s on 16 vCPUs (AMD EPYC).", "pydefect, finite-size charge corrections, 17 runs: 2 to 4 s each on 4 vCPUs (AMD EPYC), summing to 40 s.", "Its runs, timed or not, include those on the perfect crystal, and the semilocal search for the defect's structures."]}}